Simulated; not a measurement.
{"material": "amorphous BaSiO₃ on Si", "family": "amorphous insulators on silicon, germanium and other cubic channels", "design": {"channel": "Si", "host": "Ba", "guest": "Si", "share": 0.5, "nitrogen": 0}, "what": "one periodic stack of amorphous BaSiO₃ and Si(001), with two interfaces", "formula": "Ba23O85Si111", "method": "A stack is periodic, with two abrupt interfaces on Si(001), and has no native oxide, interlayer, hydrogen or fixed charge. The insulator has just enough extra anions to take the electrons of the faces' cut bonds. The insulator was melted and quenched between the faces by the learned potential PET-MAD, with every mass set to 25 u, under restraints that keep the channel whole, its back bonds free of anions, the anions apart and the film unpolarised. Then r²SCAN relaxed it for up to about eight steps at one k-point, with the channel's inner planes held, and lined up the two sides by the potentials at their atoms. The insulator's edges are medians over 6 cells of the glass alone, which PET-MAD quenched and r²SCAN relaxed. They are from PBE0 with 1/ε∞ of exact exchange, in one snapshot of PET-MAD's zero-point and 300 K vibrations. The channel's edges are HSE06's at r²SCAN's lattice, with the valence edge raised as spin–orbit coupling raises r²SCAN's. The code is our DFT code, but for the channel's lattice and spin–orbit shift and the glass's ε∞, which are VASP's.", "check_against_measurements": {"summary": "This method failed its check, against internal photoemission from one group on 12 channels and photoemission from seven groups on silicon. Between channels, a change in the insulator's conduction edge over the channel's valence edge was 0.68 eV off (root mean square), where 0.5 was allowed and predicting no change gives 0.70. A change of insulator was 0.69 eV off for electrons, against 0.64, and 0.87 for holes, against 0.92. Without silica, both were about twice as far off as predicting no change. Against internal photoemission, the conduction edges of insulators other than silica lay 0.5 eV too low on silicon, on average, and 0.5 eV too high on germanium. Barriers for holes were 0.7 eV too high on average, and Al₂O₃'s and HfO₂'s on silicon 0.9 to 2.3 eV too high. Nine of the alloy channels weren't compared, SiGe among them. The channel's gap, which the barrier for electrons subtracts, is unchecked, as are the density, the permittivity and the bonds.", "properties": {}}, "caveats": ["The potential feels no long-range field, and it sets where the ions near the interface end up, and so the interface's dipole. Melting eight pairs again in r²SCAN moved their mean barriers by up to 0.7 eV, and the standard errors leave that out.", "A stack has a gap if r²SCAN gives it over 0.3 eV at its one k-point. The others are averaged in, and the mean is unsound if they are the majority.", "By our own rule, a cell is partly crystallised if its cations' strongest Bragg peak is over half a perfect crystal's. Glassy ones have 0.15 to 0.4 of it, and some lie between.", "The hybrid's gaps of these glasses can miss those of real films by about 2 eV either way. Silica's is 9.9 eV against a measured 8.9 (Afanas'ev and Stesmans, 2000)."], "against_photoemission": "This very pair wasn't compared. In the check's Si₀.₆Hf₀.₄O₂ on Si, the insulator's conduction edge over the channel's valence edge is 0.28 eV above one group's measured value, and the barrier for holes is 1.22 eV above one group's measured value. In the check's SiO₂ on Si, the insulator's conduction edge over the channel's valence edge is 0.11 eV below the median of 3 series of measurements (whose values span 0.2 eV), and the barrier for holes is 1.13 eV above the median of 5 series of measurements (whose values span 0.5 eV). This design may miss by another amount.", "this_stack": {"electron_barrier_ev": 1.625, "hole_barrier_ev": 4.161, "r2scan_gap_at_one_k_point_ev": 1.086}, "mean_of_all_stacks": {"electron_barrier_ev": 1.823, "hole_barrier_ev": 3.963, "percent_with_a_gap": 80.0}, "partly_crystallised": false, "strongest_bragg_peak_of_the_cations": 0.17, "mean_atom_of_the_channel_faces": {"bonds_to_insulator_anions": 2.0, "bonds_to_insulator_cations": 0.0, "bonds_along_the_face": 0.0, "share_with_under_four_bonds": 0.0}, "largest_force_left_ev_angstrom": 0.2, "quench_ps": 14.1, "structure_from_learned_potential": {"lattice_angstrom": [[10.88, 0.0, 0.0], [0.0, 10.88, 0.0], [0.0, 0.0, 34.793]], "sites_fractional": [["Si", 0.0192, 0.0193, 0.3918], ["Si", 0.2324, 0.2274, 0.3963], ["Si", 0.0248, 0.5231, 0.3933], ["Si", 0.2332, 0.7337, 0.3891], ["Si", 0.5158, 0.0166, 0.3917], ["Si", 0.7201, 0.2308, 0.3944], ["Si", 0.5297, 0.5201, 0.3965], ["Si", 0.7353, 0.7349, 0.3874], ["Si", 0.1285, 0.3739, 0.3551], ["Si", 0.3723, 0.1257, 0.3538], ["Si", 0.1236, 0.8765, 0.3518], ["Si", 0.3813, 0.6212, 0.3546], ["Si", 0.6231, 0.3754, 0.3535], ["Si", 0.8714, 0.1282, 0.3553], ["Si", 0.6232, 0.8773, 0.3514], ["Si", 0.88, 0.6228, 0.3522], ["Si", 0.999, 0.2522, 0.3149], ["Si", 0.2514, 0.0005, 0.3132], ["Si", 0.9992, 0.7513, 0.3126], ["Si", 0.2532, 0.4977, 0.3144], ["Si", 0.4973, 0.2515, 0.3138], ["Si", 0.7526, 0.0018, 0.3136], ["Si", 0.4979, 0.7496, 0.3133], ["Si", 0.7511, 0.4975, 0.3136], ["Si", 0.125, 0.125, 0.2736], ["Si", 0.375, 0.375, 0.2736], ["Si", 0.125, 0.625, 0.2736], ["Si", 0.375, 0.875, 0.2736], ["Si", 0.625, 0.125, 0.2736], ["Si", 0.875, 0.375, 0.2736], ["Si", 0.625, 0.625, 0.2736], ["Si", 0.875, 0.875, 0.2736], ["Si", 0.0, 0.0, 0.2345], ["Si", 0.25, 0.25, 0.2345], ["Si", 0.0, 0.5, 0.2345], ["Si", 0.25, 0.75, 0.2345], ["Si", 0.5, 0.0, 0.2345], ["Si", 0.75, 0.25, 0.2345], ["Si", 0.5, 0.5, 0.2345], ["Si", 0.75, 0.75, 0.2345], ["Si", 0.125, 0.375, 0.1954], ["Si", 0.375, 0.125, 0.1954], ["Si", 0.125, 0.875, 0.1954], ["Si", 0.375, 0.625, 0.1954], ["Si", 0.625, 0.375, 0.1954], ["Si", 0.875, 0.125, 0.1954], ["Si", 0.625, 0.875, 0.1954], ["Si", 0.875, 0.625, 0.1954], ["Si", 0.0, 0.25, 0.1563], ["Si", 0.25, 0.0, 0.1563], ["Si", 0.0, 0.75, 0.1563], ["Si", 0.25, 0.5, 0.1563], ["Si", 0.5, 0.25, 0.1563], ["Si", 0.75, 0.0, 0.1563], ["Si", 0.5, 0.75, 0.1563], ["Si", 0.75, 0.5, 0.1563], ["Si", 0.125, 0.125, 0.1173], ["Si", 0.375, 0.375, 0.1173], ["Si", 0.125, 0.625, 0.1173], ["Si", 0.375, 0.875, 0.1173], ["Si", 0.625, 0.125, 0.1173], ["Si", 0.875, 0.375, 0.1173], ["Si", 0.625, 0.625, 0.1173], ["Si", 0.875, 0.875, 0.1173], ["Si", 0.0039, 0.9965, 0.0772], ["Si", 0.2514, 0.2473, 0.0789], ["Si", 0.9991, 0.5043, 0.0802], ["Si", 0.2515, 0.747, 0.0775], ["Si", 0.502, 0.0025, 0.077], ["Si", 0.7476, 0.2467, 0.076], ["Si", 0.5043, 0.4987, 0.0771], ["Si", 0.7478, 0.7513, 0.078], ["Si", 0.1297, 0.3832, 0.0441], ["Si", 0.3726, 0.1258, 0.0373], ["Si", 0.1272, 0.8684, 0.0367], ["Si", 0.3873, 0.6321, 0.0384], ["Si", 0.6223, 0.3735, 0.0346], ["Si", 0.8785, 0.1192, 0.038], ["Si", 0.6307, 0.88, 0.0377], ["Si", 0.8752, 0.6245, 0.0404], ["Si", 0.9951, 0.2711, 0.0068], ["Si", 0.278, 0.9706, 0.0001], ["Si", 0.9772, 0.7618, 0.9995], ["Si", 0.2651, 0.4938, 0.0049], ["Si", 0.4645, 0.2718, 0.9956], ["Si", 0.7736, 0.9779, 0.9954], ["Si", 0.4972, 0.7719, 0.997], ["Si", 0.7829, 0.4799, 0.9998], ["Ba", 0.7253, 0.6118, 0.795], ["O", 0.7901, 0.7979, 0.4266], ["Si", 0.0148, 0.0456, 0.8695], ["O", 0.7591, 0.5286, 0.9573], ["Ba", 0.705, 0.2429, 0.7459], ["O", 0.0771, 0.9454, 0.8998], ["O", 0.7301, 0.0249, 0.9542], ["O", 0.637, 0.6297, 0.4034], ["O", 0.4652, 0.1666, 0.7472], ["O", 0.2295, 0.8644, 0.5865], ["O", 0.128, 0.2399, 0.6324], ["Ba", 0.9763, 0.1845, 0.5746], ["O", 0.2788, 0.0492, 0.6326], ["Ba", 0.8181, 0.4948, 0.6456], ["O", 0.8162, 0.8868, 0.7264], ["O", 0.134, 0.6274, 0.403], ["O", 0.8136, 0.1648, 0.5161], ["Si", 0.6966, 0.7201, 0.5862], ["Si", 0.5732, 0.9893, 0.5781], ["O", 0.6837, 0.268, 0.8743], ["O", 0.1248, 0.5965, 0.8941], ["Si", 0.1195, 0.5082, 0.6684], ["O", 0.7042, 0.8399, 0.849], ["O", 0.9619, 0.767, 0.4801], ["Si", 0.3549, 0.6206, 0.7923], ["O", 0.8681, 0.0074, 0.8653], ["Ba", 0.2127, 0.8083, 0.6565], ["O", 0.3563, 0.3837, 0.9874], ["O", 0.2581, 0.4644, 0.6654], ["O", 0.4265, 0.9996, 0.5747], ["O", 0.4907, 0.2312, 0.9522], ["O", 0.3439, 0.2429, 0.8136], ["O", 0.888, 0.8764, 0.7995], ["O", 0.4912, 0.3838, 0.855], ["O", 0.0338, 0.9913, 0.7457], ["O", 0.2581, 0.9051, 0.7263], ["O", 0.6326, 0.0159, 0.5364], ["O", 0.1238, 0.1206, 0.4057], ["O", 0.2835, 0.2659, 0.438], ["Ba", 0.8792, 0.3743, 0.4911], ["O", 0.6229, 0.091, 0.6097], ["O", 0.1763, 0.1191, 0.6961], ["O", 0.8636, 0.975, 0.5612], ["O", 0.6746, 0.3834, 0.8031], ["Si", 0.9462, 0.4265, 0.7331], ["O", 0.7919, 0.7243, 0.6219], ["O", 0.2902, 0.6466, 0.8356], ["O", 0.3901, 0.8768, 0.9893], ["O", 0.0792, 0.0395, 0.8287], ["Si", 0.1748, 0.0233, 0.732], ["O", 0.7064, 0.041, 0.8054], ["O", 0.0439, 0.9993, 0.6443], ["O", 0.3075, 0.9303, 0.4911], ["Ba", 0.2318, 0.2452, 0.9251], ["O", 0.6571, 0.437, 0.5288], ["O", 0.8813, 0.3655, 0.9949], ["O", 0.2502, 0.4188, 0.8535], ["O", 0.0378, 0.5148, 0.7614], ["Si", 0.1438, 0.6576, 0.9374], ["O", 0.4741, 0.7004, 0.7849], ["O", 0.0193, 0.4196, 0.6916], ["Si", 0.3752, 0.1333, 0.7816], ["O", 0.4218, 0.0178, 0.8066], ["Si", 0.658, 0.2366, 0.6245], ["Ba", 0.5446, 0.4792, 0.9305], ["Ba", 0.159, 0.1106, 0.4865], ["Ba", 0.818, 0.9483, 0.6447], ["O", 0.2317, 0.1085, 0.7674], ["O", 0.1188, 0.6318, 0.699], ["O", 0.4303, 0.4761, 0.5557], ["Ba", 0.0745, 0.2623, 0.8089], ["Si", 0.5725, 0.4593, 0.5664], ["O", 0.6913, 0.5183, 0.8654], ["Si", 0.7894, 0.9439, 0.8289], ["Si", 0.2579, 0.5608, 0.8733], ["O", 0.496, 0.4701, 0.4384], ["O", 0.028, 0.1852, 0.8848], ["O", 0.6129, 0.1249, 0.406], ["Si", 0.1442, 0.1068, 0.6494], ["O", 0.1846, 0.6102, 0.5346], ["O", 0.0191, 0.756, 0.7553], ["O", 0.562, 0.72, 0.9593], ["Ba", 0.3736, 0.7288, 0.5441], ["Ba", 0.8351, 0.226, 0.9275], ["O", 0.757, 0.7187, 0.5449], ["O", 0.4698, 0.7571, 0.4762], ["Si", 0.7823, 0.0236, 0.5251], ["Ba", 0.3748, 0.2709, 0.6766], ["Ba", 0.2085, 0.4195, 0.5764], ["O", 0.0556, 0.2287, 0.9674], ["O", 0.0562, 0.5559, 0.6296], ["Ba", 0.2294, 0.882, 0.8159], ["O", 0.9879, 0.4719, 0.4344], ["O", 0.871, 0.8611, 0.9861], ["Ba", 0.55, 0.2639, 0.4755], ["O", 0.8134, 0.4887, 0.7272], ["O", 0.4608, 0.9619, 0.4316], ["Si", 0.279, 0.0047, 0.5855], ["O", 0.2223, 0.7829, 0.9322], ["O", 0.012, 0.7, 0.9565], ["O", 0.3177, 0.9709, 0.8883], ["O", 0.6094, 0.2482, 0.6684], ["Si", 0.8855, 0.865, 0.4573], ["O", 0.6055, 0.8477, 0.5928], ["O", 0.2248, 0.0124, 0.9573], ["O", 0.3801, 0.4722, 0.7911], ["Si", 0.3825, 0.8615, 0.4583], ["Ba", 0.6658, 0.6463, 0.4817], ["Si", 0.6488, 0.3854, 0.8486], ["Ba", 0.5662, 0.9116, 0.7591], ["Si", 0.1041, 0.6397, 0.7451], ["O", 0.2857, 0.794, 0.4282], ["Ba", 0.0069, 0.7577, 0.5508], ["O", 0.7481, 0.292, 0.4351], ["O", 0.6144, 0.5893, 0.591], ["O", 0.3552, 0.5634, 0.9059], ["Si", 0.216, 0.9262, 0.9179], ["Si", 0.9325, 0.8821, 0.7542], ["O", 0.2032, 0.0987, 0.5603], ["Ba", 0.5481, 0.0563, 0.8753], ["O", 0.9377, 0.2954, 0.7535], ["O", 0.2392, 0.655, 0.7645], ["O", 0.794, 0.9424, 0.4855], ["O", 0.5877, 0.3444, 0.5986], ["Ba", 0.7651, 0.74, 0.9184], ["O", 0.1954, 0.5572, 0.9679], ["O", 0.087, 0.325, 0.5183], ["O", 0.8035, 0.2548, 0.6219], ["Ba", 0.2067, 0.4989, 0.4717], ["O", 0.9701, 0.9653, 0.4332], ["Si", 0.374, 0.38, 0.8276]]}, "structure_after_r2scan": {"lattice_angstrom": [[10.88, 0.0, 0.0], [0.0, 10.88, 0.0], [0.0, 0.0, 34.793]], "sites_fractional": [["Si", 0.0153, 0.0204, 0.3897], ["Si", 0.2334, 0.2223, 0.3947], ["Si", 0.0256, 0.52, 0.3921], ["Si", 0.2316, 0.733, 0.3878], ["Si", 0.5174, 0.0141, 0.3896], ["Si", 0.7182, 0.2328, 0.392], ["Si", 0.5248, 0.5214, 0.393], ["Si", 0.7382, 0.7298, 0.3858], ["Si", 0.1305, 0.3722, 0.3547], ["Si", 0.372, 0.1213, 0.3526], ["Si", 0.1205, 0.8752, 0.3514], ["Si", 0.379, 0.6241, 0.3528], ["Si", 0.6204, 0.3753, 0.3518], ["Si", 0.8707, 0.1307, 0.3539], ["Si", 0.6272, 0.8757, 0.351], ["Si", 0.8811, 0.6187, 0.351], ["Si", 0.0004, 0.2527, 0.3141], ["Si", 0.2491, 0.9982, 0.3125], ["Si", 0.9983, 0.7497, 0.312], ["Si", 0.2526, 0.4975, 0.3137], ["Si", 0.4959, 0.2495, 0.3129], ["Si", 0.753, 0.0021, 0.3129], ["Si", 0.4994, 0.7505, 0.3126], ["Si", 0.75, 0.4966, 0.3127], ["Si", 0.125, 0.125, 0.2736], ["Si", 0.375, 0.375, 0.2736], ["Si", 0.125, 0.625, 0.2736], ["Si", 0.375, 0.875, 0.2736], ["Si", 0.625, 0.125, 0.2736], ["Si", 0.875, 0.375, 0.2736], ["Si", 0.625, 0.625, 0.2736], ["Si", 0.875, 0.875, 0.2736], ["Si", 0.0, 0.0, 0.2345], ["Si", 0.25, 0.25, 0.2345], ["Si", 0.0, 0.5, 0.2345], ["Si", 0.25, 0.75, 0.2345], ["Si", 0.5, 0.0, 0.2345], ["Si", 0.75, 0.25, 0.2345], ["Si", 0.5, 0.5, 0.2345], ["Si", 0.75, 0.75, 0.2345], ["Si", 0.125, 0.375, 0.1954], ["Si", 0.375, 0.125, 0.1954], ["Si", 0.125, 0.875, 0.1954], ["Si", 0.375, 0.625, 0.1954], ["Si", 0.625, 0.375, 0.1954], ["Si", 0.875, 0.125, 0.1954], ["Si", 0.625, 0.875, 0.1954], ["Si", 0.875, 0.625, 0.1954], ["Si", 0.0, 0.25, 0.1563], ["Si", 0.25, 0.0, 0.1563], ["Si", 0.0, 0.75, 0.1563], ["Si", 0.25, 0.5, 0.1563], ["Si", 0.5, 0.25, 0.1563], ["Si", 0.75, 0.0, 0.1563], ["Si", 0.5, 0.75, 0.1563], ["Si", 0.75, 0.5, 0.1563], ["Si", 0.125, 0.125, 0.1173], ["Si", 0.375, 0.375, 0.1173], ["Si", 0.125, 0.625, 0.1173], ["Si", 0.375, 0.875, 0.1173], ["Si", 0.625, 0.125, 0.1173], ["Si", 0.875, 0.375, 0.1173], ["Si", 0.625, 0.625, 0.1173], ["Si", 0.875, 0.875, 0.1173], ["Si", 0.0013, 0.9994, 0.0776], ["Si", 0.2503, 0.2492, 0.0784], ["Si", 0.9993, 0.5035, 0.0801], ["Si", 0.2519, 0.7469, 0.0781], ["Si", 0.5001, 0.004, 0.0771], ["Si", 0.7458, 0.2496, 0.0763], ["Si", 0.5031, 0.4996, 0.0773], ["Si", 0.7467, 0.7521, 0.0786], ["Si", 0.1278, 0.3833, 0.0425], ["Si", 0.373, 0.1293, 0.0367], ["Si", 0.1279, 0.871, 0.0387], ["Si", 0.3862, 0.6325, 0.0385], ["Si", 0.6215, 0.3768, 0.0347], ["Si", 0.8765, 0.1244, 0.0383], ["Si", 0.6286, 0.8806, 0.0387], ["Si", 0.8731, 0.6246, 0.0414], ["Si", 0.9887, 0.2758, 0.0053], ["Si", 0.2744, 0.9735, 0.0012], ["Si", 0.9786, 0.7639, 0.003], ["Si", 0.2674, 0.4927, 0.0046], ["Si", 0.469, 0.274, 0.995], ["Si", 0.773, 0.9789, 0.998], ["Si", 0.4925, 0.7768, 0.9978], ["Si", 0.7779, 0.4863, 0.9994], ["Ba", 0.6622, 0.6136, 0.8049], ["O", 0.7984, 0.7818, 0.426], ["Si", 0.9907, 0.0404, 0.8714], ["O", 0.7482, 0.5376, 0.9573], ["Ba", 0.6768, 0.255, 0.7386], ["O", 0.061, 0.9462, 0.9021], ["O", 0.7273, 0.0138, 0.9554], ["O", 0.6361, 0.6268, 0.4006], ["O", 0.4332, 0.1696, 0.7416], ["O", 0.2395, 0.8275, 0.589], ["O", 0.1376, 0.2199, 0.6287], ["Ba", 0.9731, 0.1675, 0.5735], ["O", 0.2744, 0.0221, 0.6312], ["Ba", 0.805, 0.4768, 0.6397], ["O", 0.7872, 0.8873, 0.7263], ["O", 0.1343, 0.6252, 0.4019], ["O", 0.8273, 0.1437, 0.5131], ["Si", 0.6922, 0.703, 0.5821], ["Si", 0.5653, 0.9742, 0.5735], ["O", 0.6741, 0.2477, 0.8701], ["O", 0.1155, 0.5953, 0.8969], ["Si", 0.1022, 0.4916, 0.6649], ["O", 0.7124, 0.7958, 0.8508], ["O", 0.9838, 0.7792, 0.4779], ["Si", 0.317, 0.6298, 0.791], ["O", 0.8495, 0.9842, 0.8674], ["Ba", 0.2202, 0.7848, 0.6595], ["O", 0.3562, 0.3823, 0.9856], ["O", 0.2467, 0.4684, 0.6625], ["O", 0.4179, 0.9814, 0.5709], ["O", 0.5058, 0.2392, 0.9515], ["O", 0.2978, 0.2673, 0.8016], ["O", 0.8736, 0.871, 0.7981], ["O", 0.4613, 0.3371, 0.8527], ["O", 0.0126, 0.9782, 0.7419], ["O", 0.2427, 0.8952, 0.7264], ["O", 0.6277, 0.0106, 0.533], ["O", 0.1217, 0.119, 0.4043], ["O", 0.2873, 0.2573, 0.4367], ["Ba", 0.8784, 0.3577, 0.489], ["O", 0.6107, 0.0726, 0.6068], ["O", 0.1627, 0.1011, 0.693], ["O", 0.8504, 0.9584, 0.5613], ["O", 0.6418, 0.3714, 0.8011], ["Si", 0.9283, 0.4043, 0.7276], ["O", 0.7765, 0.7091, 0.6201], ["O", 0.2341, 0.6518, 0.8308], ["O", 0.3849, 0.8802, 0.9887], ["O", 0.0539, 0.0365, 0.83], ["Si", 0.1545, 0.0111, 0.7302], ["O", 0.6721, 0.0029, 0.8123], ["O", 0.0357, 0.9835, 0.6394], ["O", 0.3142, 0.9248, 0.4898], ["Ba", 0.2173, 0.2425, 0.925], ["O", 0.6564, 0.4209, 0.5242], ["O", 0.8778, 0.3735, 0.9926], ["O", 0.2274, 0.4219, 0.8523], ["O", 0.0062, 0.5014, 0.7565], ["Si", 0.1412, 0.6609, 0.9391], ["O", 0.4248, 0.7268, 0.7853], ["O", 0.0165, 0.3925, 0.6892], ["Si", 0.3443, 0.145, 0.7773], ["O", 0.4013, 0.0446, 0.8061], ["Si", 0.6444, 0.2191, 0.6206], ["Ba", 0.5281, 0.5002, 0.9323], ["Ba", 0.1541, 0.0915, 0.485], ["Ba", 0.809, 0.934, 0.6408], ["O", 0.2035, 0.1007, 0.7653], ["O", 0.0845, 0.6175, 0.694], ["O", 0.4266, 0.4571, 0.548], ["Ba", 0.0401, 0.2572, 0.8093], ["Si", 0.5676, 0.4419, 0.5607], ["O", 0.6461, 0.4949, 0.8654], ["Si", 0.7749, 0.9155, 0.8313], ["Si", 0.2373, 0.5665, 0.8702], ["O", 0.4862, 0.4725, 0.435], ["O", 0.9942, 0.1813, 0.8853], ["O", 0.6122, 0.1253, 0.403], ["Si", 0.1403, 0.085, 0.646], ["O", 0.1806, 0.5974, 0.5312], ["O", 0.9858, 0.7433, 0.7491], ["O", 0.553, 0.7281, 0.9588], ["Ba", 0.3752, 0.711, 0.5399], ["Ba", 0.8053, 0.2264, 0.931], ["O", 0.7638, 0.6949, 0.5425], ["O", 0.4742, 0.751, 0.4729], ["Si", 0.7789, 0.0086, 0.5234], ["Ba", 0.3535, 0.263, 0.6719], ["Ba", 0.2035, 0.4116, 0.573], ["O", 0.0408, 0.2302, 0.9648], ["O", 0.0374, 0.5233, 0.6249], ["Ba", 0.2207, 0.8959, 0.8192], ["O", 0.9884, 0.4681, 0.4334], ["O", 0.8759, 0.8661, 0.9892], ["Ba", 0.5297, 0.2643, 0.4688], ["O", 0.7956, 0.4563, 0.7152], ["O", 0.4644, 0.9601, 0.43], ["Si", 0.2732, 0.972, 0.5848], ["O", 0.217, 0.7863, 0.9307], ["O", 0.0133, 0.7009, 0.9601], ["O", 0.2965, 0.9849, 0.8888], ["O", 0.5888, 0.2353, 0.6635], ["Si", 0.8887, 0.8607, 0.4556], ["O", 0.5992, 0.8302, 0.5856], ["O", 0.2138, 0.0139, 0.9589], ["O", 0.3781, 0.4927, 0.7962], ["Si", 0.3873, 0.858, 0.4562], ["Ba", 0.6647, 0.6338, 0.4782], ["Si", 0.6183, 0.3611, 0.8468], ["Ba", 0.5412, 0.9246, 0.757], ["Si", 0.0711, 0.6266, 0.7405], ["O", 0.2879, 0.7938, 0.4262], ["Ba", 0.0093, 0.7511, 0.5486], ["O", 0.7406, 0.2954, 0.4331], ["O", 0.6053, 0.5738, 0.5853], ["O", 0.3596, 0.5795, 0.8926], ["Si", 0.2013, 0.9309, 0.9193], ["Si", 0.908, 0.8739, 0.7522], ["O", 0.1808, 0.0489, 0.5592], ["Ba", 0.5309, 0.0622, 0.8749], ["O", 0.9139, 0.2779, 0.7504], ["O", 0.2087, 0.6371, 0.7588], ["O", 0.7886, 0.9219, 0.4849], ["O", 0.5801, 0.327, 0.593], ["Ba", 0.7644, 0.7639, 0.9252], ["O", 0.2076, 0.5591, 0.9659], ["O", 0.0903, 0.3058, 0.5176], ["O", 0.7907, 0.2339, 0.6196], ["Ba", 0.2095, 0.4869, 0.4684], ["O", 0.9576, 0.9702, 0.4305], ["Si", 0.3489, 0.3814, 0.8262]]}, "definitions": "The barrier for holes is the channel's valence edge less the insulator's, and that for electrons is the insulator's conduction edge less the channel's. By our own rule, the glass's valence edge passes over one filled level for every 20 anions, which in oxides usually puts it 0.2 to 0.7 eV under the highest, and with nitrogen can put it further. Its conduction edge passes over up to as many empty levels that are spread over fewer than ten atoms.", "run_times": ["r²SCAN and HSE06 on the channel's crystal in our DFT code (8 atoms): 26 s on 16 vCPUs (Intel Xeon).", "melt, quench and vibrations of the glass with PET-MAD, 6 runs (105 atoms): 1,019 to 1,570 s each on 4 vCPUs (AMD EPYC, Intel Xeon).", "r²SCAN relaxation of the glass in our DFT code, 6 runs (105 atoms): 133 to 418 s each on 16 vCPUs (AMD EPYC).", "levels of the glass in our DFT code, once with HSE06 and twice with dielectric-dependent PBE0, 6 runs (105 atoms): 228 to 705 s each on 16 vCPUs (AMD EPYC, Intel Xeon).", "melt and quench of the insulator on the channel with PET-MAD, 10 runs (219 atoms): 953 to 1,199 s each on 16 vCPUs (AMD EPYC, Intel Xeon).", "r²SCAN relaxation of the stack in our DFT code, 10 runs (219 atoms): 134 to 570 s each on 16 vCPUs (AMD EPYC, Intel Xeon)."]}